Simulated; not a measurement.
{"formula": "Fe5Pt4", "space_group": "I4/mmm", "property": "magnetic ground state among collinear orders", "method": {"name": "r²SCAN", "program": "dft", "known_error": "On metals of V to Ni other than oxides and halides in our tests, it told rightly whether a magnet has a net moment or is an antiferromagnet in 82 of 96, made strong magnets' net moments 14% too large on average, and gave moments to 13 of 22 that have no magnetic order. Its competing phases and elements may have used any of our builds. Put on one zero, their energies agreed within 0.13 meV per atom in nine of ten, but about one magnetic run in fifty ended in another state."}, "notes": ["The moments are spins alone, and a site's is that within a sphere whose radius is about 0.4 of its atom's shortest bond.", "A label such as Fe1 counts that element's sites, in the structure's order.", "The values with spin–orbit coupling rest on a further run, with no atom moved and the spins started along c. All the others leave it out.", "Moments that are too large can reverse the polarisation's sign, as they do in iron.", "r²SCAN puts the magnetic metals Cr, Fe and Co too low in energy beside many of their compounds, so one that has been made can seem unstable, most of all where that element is among its competing phases.", "In our tests r²SCAN made most magnetic metals' net moments too large, a few by over half. A weak moment can be several times too large, and even a large one may not be real."], "caution": "Some of these results are doubtful; see the notes after them.", "values": {"magnetic_order": "ferromagnetic", "kind_of_order_is_decided_in_this_method": true, "net_moment_μB_per_formula_unit": 16.86, "magnetisation_T": 1.58, "site_moments_μB": {"Fe1": 3.14, "Fe2": 3.23, "Pt": 0.37}, "spin_polarisation_at_fermi_level_percent": -23, "with_spin_orbit": {"sizes_of_spin_moments_μB": {"Fe": 3.21, "Pt": 0.36}, "net_spin_moment_μB_per_formula_unit": 16.81}, "without_it_on_the_same_k_points": {"sizes_of_spin_moments_μB": {"Fe": 3.21, "Pt": 0.38}, "net_spin_moment_μB_per_formula_unit": 16.9}, "list_of_orders": [{"order": "parallel spins", "energy_meV_per_magnetic_atom": 0}, {"order": "spins opposed in half of the Fe1–Fe2 pairs at 2.67 Å, none of the Fe2–Fe2 pairs at 2.69 Å and none at 2.71 Å", "energy_meV_per_magnetic_atom": 92}, {"order": "spins opposed in none of the Fe1–Fe2 pairs at 2.67 Å, none of the Fe2–Fe2 pairs at 2.69 Å and half at 2.71 Å", "energy_meV_per_magnetic_atom": 131}, {"order": "spins opposed in all of the Fe1–Fe2 pairs at 2.67 Å, none of the Fe2–Fe2 pairs at 2.69 Å and none at 2.71 Å", "energy_meV_per_magnetic_atom": 193}]}, "structure": {"cell": {"a": 8.024, "c": 3.867}, "sites": [["Fe", "2a", 0, 0, 0], ["Fe", "8i", 0.3327, 0, 0], ["Pt", "8h", 0.3322, 0.3322, 0]], "relaxed_in": "r²SCAN", "starting_structure": "a calculated one from the Alexandria database"}, "ground_state": {"method": "r²SCAN", "program": "dft", "energy_above_hull_meV_per_atom": 74}, "notes_on_the_results": {"notes": ["By their coarse meshes of k-points, the list's energies can be several meV off.", "The polarisation is averaged over about 0.1 eV, and is negative since it favours the minority spin.", "Another structure of this formula, one from Alexandria in space group I4/mmm too but with its atoms arranged differently, lies 12 meV per atom below the crystal.", "This is the lowest state found from 12 collinear starts. The list's distances and energies, per Fe, are from rougher runs with fewer k-points, on the structure relaxed from parallel spins. With the two compared states relaxed and with the full k-points, the best other state lies 55 meV per Fe higher. The list leaves out further states, from +156 up.", "The best other state, which lay at +92 meV per Fe in the rougher runs, has relaxed into a structure that differs from the ground state's by a strain of up to 5.7% and shifts of up to 0.14 Å. A start with parallel spins that is relaxed from there reaches no clearly lower form."]}}